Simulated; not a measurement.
{"series": "Core levels after adsorption of O3 on bare silicides and aluminides", "what_changes": "the compound", "about": "These values are gathered from the members' own records, and the series may have further members that aren't given here. A pair of members is compared in the methods that have both. The methods disagree on it if two put it in opposite orders, each by more than any stated margin, and it's otherwise too close to tell if one is within that margin. Signs are counted likewise. A percentage is null where the mean size is within the margin. Agreement between methods doesn't show that they're right.", "quantities": [{"quantity": "O 1s binding energy from the Fermi level, in eV", "methods_and_checks": ["Plane-wave PAW DFT in VASP 6.6.1, as the difference of total energies with and without a core hole, corrected on a surface for the hole's periodic images. Each functional takes the same structure, which r²SCAN+rVV10 in our DFT code relaxed, mostly from a learned potential's proposal. Each element's binding energies are tied to one measured line, so the functionals' agreement on their size shows little, and it's their changes between members that test them. The runs have a frozen core, and on our test molecules r²SCAN's 2p shifts of Al, Si, P and S were on average 6 to 7% larger than all-electron PySCF's, by up to 0.6 eV, and some metals' were off by as large a share or more. A small shift whose initial- and final-state parts nearly cancel can be off by a larger one. A member with unlike atoms of an element gives the sort that its note names. Unless the quantity names an element, that atom can be of another element from one member to the next, as the one that binds comes first. Outside metals each face has its own zero, its vacuum level, so a change of binding energy between faces includes that of their potentials, and spectra wouldn't show it as it stands. Members can differ in their site and coverage, and their own records have the known errors."], "members": [{"member": "bare CoSi₂(111), ending in a Si–Co–Si trilayer", "note": "1s of O in O3, bonded to O, and to Si and Co of the surface; its sort is unchecked against measurements", "r²SCAN": 531.83, "RPBE": 531.76, "PBEsol": 531.93}, {"member": "bare NiSi(010), in the setting Pnma, whose b is the shortest axis", "note": "1s of O in O3, bonded to O, and to Si of the surface; its sort is unchecked against measurements", "r²SCAN": 531.35, "RPBE": 531.27, "PBEsol": 531.4}, {"member": "bare NiAl(110)", "note": "1s of O in O3, bonded to O, and to Al and Ni of the surface; its sort is unchecked against measurements", "r²SCAN": 531.45, "RPBE": 531.41, "PBEsol": 531.61}], "agreement": {"margin": 0.1, "all methods": {"on_each_member's_sign": {"agree": 3, "disagree": 0}, "on_each_pair's_order": {"agree": 2, "disagree": 0, "too_close_to_tell": 1}}, "RPBE against r²SCAN": {"on_each_member's_sign": {"agree": 3, "disagree": 0}, "on_each_pair's_order": {"agree": 2, "disagree": 0, "too_close_to_tell": 1}, "mean_difference": -0.0633, "mean_absolute_difference_as_percent_of_the_mean_size": 0.0, "mean_absolute_difference_in_changes_between_members_as_percent_of_their_mean_size": 8.3}, "PBEsol against r²SCAN": {"on_each_member's_sign": {"agree": 3, "disagree": 0}, "on_each_pair's_order": {"agree": 2, "disagree": 0, "too_close_to_tell": 1}, "mean_difference": 0.103, "mean_absolute_difference_as_percent_of_the_mean_size": 0.0, "mean_absolute_difference_in_changes_between_members_as_percent_of_their_mean_size": 22.9}}}, {"quantity": "shift from free O3's O bonded to O, in eV", "methods_and_checks": ["Plane-wave PAW DFT in VASP 6.6.1, as the difference of total energies with and without a core hole, corrected on a surface for the hole's periodic images. Each functional takes the same structure, which r²SCAN+rVV10 in our DFT code relaxed, mostly from a learned potential's proposal. Each element's binding energies are tied to one measured line, so the functionals' agreement on their size shows little, and it's their changes between members that test them. The runs have a frozen core, and on our test molecules r²SCAN's 2p shifts of Al, Si, P and S were on average 6 to 7% larger than all-electron PySCF's, by up to 0.6 eV, and some metals' were off by as large a share or more. A small shift whose initial- and final-state parts nearly cancel can be off by a larger one. A member with unlike atoms of an element gives the sort that its note names. Unless the quantity names an element, that atom can be of another element from one member to the next, as the one that binds comes first. Outside metals each face has its own zero, its vacuum level, so a change of binding energy between faces includes that of their potentials, and spectra wouldn't show it as it stands. Members can differ in their site and coverage, and their own records have the known errors."], "members": [{"member": "bare CoSi₂(111), ending in a Si–Co–Si trilayer", "note": "1s of O in O3, bonded to O, and to Si and Co of the surface; counted from free O3's O bonded to O; its sort is unchecked against measurements", "r²SCAN": -4.63, "RPBE": -4.76, "PBEsol": -4.64}, {"member": "bare NiSi(010), in the setting Pnma, whose b is the shortest axis", "note": "1s of O in O3, bonded to O, and to Si of the surface; counted from free O3's O bonded to O; its sort is unchecked against measurements", "r²SCAN": -5.68, "RPBE": -5.77, "PBEsol": -5.64}, {"member": "bare NiAl(110)", "note": "1s of O in O3, bonded to O, and to Al and Ni of the surface; counted from free O3's O bonded to O; its sort is unchecked against measurements", "r²SCAN": -5.47, "RPBE": -5.55, "PBEsol": -5.36}], "agreement": {"margin": 0.1, "all methods": {"on_each_member's_sign": {"agree": 3, "disagree": 0}, "on_each_pair's_order": {"agree": 3, "disagree": 0}}, "RPBE against r²SCAN": {"on_each_member's_sign": {"agree": 3, "disagree": 0}, "on_each_pair's_order": {"agree": 3, "disagree": 0}, "mean_difference": -0.1, "mean_absolute_difference_as_percent_of_the_mean_size": 1.9, "mean_absolute_difference_in_changes_between_members_as_percent_of_their_mean_size": 4.8}, "PBEsol against r²SCAN": {"on_each_member's_sign": {"agree": 3, "disagree": 0}, "on_each_pair's_order": {"agree": 3, "disagree": 0}, "mean_difference": 0.0467, "mean_absolute_difference_as_percent_of_the_mean_size": 1.0, "mean_absolute_difference_in_changes_between_members_as_percent_of_their_mean_size": 11.4}}}, {"quantity": "shift from free O3's O bonded to 2 O, in eV", "methods_and_checks": ["Plane-wave PAW DFT in VASP 6.6.1, as the difference of total energies with and without a core hole, corrected on a surface for the hole's periodic images. Each functional takes the same structure, which r²SCAN+rVV10 in our DFT code relaxed, mostly from a learned potential's proposal. Each element's binding energies are tied to one measured line, so the functionals' agreement on their size shows little, and it's their changes between members that test them. The runs have a frozen core, and on our test molecules r²SCAN's 2p shifts of Al, Si, P and S were on average 6 to 7% larger than all-electron PySCF's, by up to 0.6 eV, and some metals' were off by as large a share or more. A small shift whose initial- and final-state parts nearly cancel can be off by a larger one. A member with unlike atoms of an element gives the sort that its note names. Unless the quantity names an element, that atom can be of another element from one member to the next, as the one that binds comes first. Outside metals each face has its own zero, its vacuum level, so a change of binding energy between faces includes that of their potentials, and spectra wouldn't show it as it stands. Members can differ in their site and coverage, and their own records have the known errors."], "members": [{"member": "bare CoSi₂(111), ending in a Si–Co–Si trilayer", "note": "1s of O in O3, bonded to 2 O; counted from free O3's O bonded to 2 O; its sort is unchecked against measurements", "r²SCAN": -9.92, "RPBE": -10.01, "PBEsol": -9.97}, {"member": "bare NiSi(010), in the setting Pnma, whose b is the shortest axis", "note": "1s of O in O3, bonded to 2 O; counted from free O3's O bonded to 2 O; its sort is unchecked against measurements", "r²SCAN": -9.86, "RPBE": -9.9, "PBEsol": -9.78}, {"member": "bare NiAl(110)", "note": "1s of O in O3, bonded to 2 O; counted from free O3's O bonded to 2 O; its sort is unchecked against measurements", "r²SCAN": -10.42, "RPBE": -10.45, "PBEsol": -10.34}], "agreement": {"margin": 0.1, "all methods": {"on_each_member's_sign": {"agree": 3, "disagree": 0}, "on_each_pair's_order": {"agree": 2, "disagree": 0, "too_close_to_tell": 1}}, "RPBE against r²SCAN": {"on_each_member's_sign": {"agree": 3, "disagree": 0}, "on_each_pair's_order": {"agree": 2, "disagree": 0, "too_close_to_tell": 1}, "mean_difference": -0.0533, "mean_absolute_difference_as_percent_of_the_mean_size": 0.5, "mean_absolute_difference_in_changes_between_members_as_percent_of_their_mean_size": 10.7}, "PBEsol against r²SCAN": {"on_each_member's_sign": {"agree": 3, "disagree": 0}, "on_each_pair's_order": {"agree": 2, "disagree": 0, "too_close_to_tell": 1}, "mean_difference": 0.0367, "mean_absolute_difference_as_percent_of_the_mean_size": 0.7, "mean_absolute_difference_in_changes_between_members_as_percent_of_their_mean_size": 23.2}}}, {"quantity": "shift from the substrate's own line, of a surface atom that the species has changed, in eV", "methods_and_checks": ["Plane-wave PAW DFT in VASP 6.6.1, as the difference of total energies with and without a core hole, corrected on a surface for the hole's periodic images. Each functional takes the same structure, which r²SCAN+rVV10 in our DFT code relaxed, mostly from a learned potential's proposal. Each element's binding energies are tied to one measured line, so the functionals' agreement on their size shows little, and it's their changes between members that test them. The runs have a frozen core, and on our test molecules r²SCAN's 2p shifts of Al, Si, P and S were on average 6 to 7% larger than all-electron PySCF's, by up to 0.6 eV, and some metals' were off by as large a share or more. A small shift whose initial- and final-state parts nearly cancel can be off by a larger one. A member with unlike atoms of an element gives the sort that its note names. Unless the quantity names an element, that atom can be of another element from one member to the next, as the one that binds comes first. Outside metals each face has its own zero, its vacuum level, so a change of binding energy between faces includes that of their potentials, and spectra wouldn't show it as it stands. Members can differ in their site and coverage, and their own records have the known errors."], "members": [{"member": "bare CoSi₂(111), ending in a Si–Co–Si trilayer", "note": "2p3/2 of surface Si bonded to 3 Co and 2 Si, and to 2 O of the species; its sort is unchecked against measurements", "r²SCAN": 0.97, "RPBE": 0.88, "PBEsol": 0.85}, {"member": "bare NiSi(010), in the setting Pnma, whose b is the shortest axis", "note": "2p3/2 of surface Si bonded to 4 Ni and Si, and to O of the species; its sort is unchecked against measurements", "r²SCAN": 0.12, "RPBE": 0.07, "PBEsol": 0.08}, {"member": "bare NiAl(110)", "note": "2p3/2 of surface Ni bonded to 6 Al and 3 Ni, and to O of the species; its sort is unchecked against measurements", "r²SCAN": -0.39, "RPBE": -0.38, "PBEsol": -0.37}], "agreement": {"margin": 0.1, "all methods": {"on_each_member's_sign": {"agree": 2, "disagree": 0, "too_close_to_tell": 1}, "on_each_pair's_order": {"agree": 3, "disagree": 0}}, "RPBE against r²SCAN": {"on_each_member's_sign": {"agree": 2, "disagree": 0, "too_close_to_tell": 1}, "on_each_pair's_order": {"agree": 3, "disagree": 0}, "mean_difference": -0.0433, "mean_absolute_difference_as_percent_of_the_mean_size": 10.1, "mean_absolute_difference_in_changes_between_members_as_percent_of_their_mean_size": 7.4}, "PBEsol against r²SCAN": {"on_each_member's_sign": {"agree": 2, "disagree": 0, "too_close_to_tell": 1}, "on_each_pair's_order": {"agree": 3, "disagree": 0}, "mean_difference": -0.0467, "mean_absolute_difference_as_percent_of_the_mean_size": 12.2, "mean_absolute_difference_in_changes_between_members_as_percent_of_their_mean_size": 10.3}}}]}